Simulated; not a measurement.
{"formula": "InSbSe2", "space_group": "R-3m", "property": "relaxed structure and formation energy", "method": {"name": "r²SCAN+rVV10", "program": "dft", "known_error": "On compounds with a large volume per atom in our tests, it missed measured formation enthalpies by 0.06 eV per atom and volumes by 1.7% on average. Its competing phases and elements may have used one too. Put on one zero, their energies agreed within 0.13 meV per atom in nine of ten, but about one magnetic run in fifty ended in another state."}, "notes": ["A learned potential took the relaxation's first steps, and DFT finished it. No distortion of lower symmetry was looked for, except any that an order of spins or orbitals brings, so the crystal may be unstable against one.", "The values with spin–orbit coupling rest on a further run, with no atom moved. All the others leave it out.", "The hull is built from a list of measured and predicted phases of these elements, in the same method. Most of those were relaxed by a learned potential and then loosely by DFT, which in a few left the potential's cell as it was.", "The states at the Fermi level are averaged over about 0.1 eV.", "The formation energy is relative to fcc In, rhombohedral Sb and trigonal Se.", "Our list of phases has no other structure of this formula, so none was compared."], "structure": {"cell": {"a": 4.182, "c": 21.112}, "sites": [["In", "3a", 0, 0, 0], ["Sb", "3b", 0, 0, 0.5], ["Se", "6c", 0, 0, 0.2445]], "relaxed_in": "r²SCAN+rVV10", "before_relaxation": {"source": "a calculated one from the Alexandria database", "space_group": "R-3m", "cell": {"a": 4.226, "c": 21.584}, "sites": [["In", "3a", 0, 0, 0], ["Sb", "3b", 0, 0, 0.5], ["Se", "6c", 0, 0, 0.2427]]}}, "values": {"formation_energy_eV_per_atom": -0.324, "energy_above_hull_meV_per_atom": 162, "cohesive_energy_eV_per_atom": 3.04, "band_gap_eV": 0.0, "states_at_fermi_level_per_eV_per_atom": 0.04, "unenhanced_sommerfeld_coefficient_mJ_per_K2_per_mol_of_atoms": 0.1, "density_g_per_cm3": 6.15, "volume_Å3_per_atom": 26.65, "magnetic_order": "none", "formation_energy_with_spin_orbit_eV_per_atom": -0.319, "band_gap_with_spin_orbit_eV": 0.0, "states_at_fermi_level_with_spin_orbit_per_eV_per_atom": 0.04, "dimensions_of_bonding": 3, "is_polar": false, "nearest_neighbours_Å": {"Sb–Se": 2.92, "In–Se": 3.06}, "neighbours": {"In": "6 Se at 3.06 Å [InSe₆ octahedron, angles 86 to 94°]", "Sb": "6 Se at 2.92 Å [SbSe₆ octahedron]", "Se": "3 Sb at 2.92 Å and 3 In at 3.06 Å"}, "lowest_mixture_of_other_formulas": [{"formula": "InSbSe3", "space_group": "Pnma", "share_of_atoms": 0.417, "formation_energy_eV_per_atom": -0.492, "structure_is_from": "the Materials Project"}, {"formula": "In2Se3", "space_group": "I4_1/amd", "share_of_atoms": 0.417, "formation_energy_eV_per_atom": -0.674, "structure_is_by_analogy": true}, {"formula": "Sb", "share_of_atoms": 0.167}], "energy_above_that_mixture_meV_per_atom": 162}, "notes_on_the_results": {"notes": ["Through its 6 Se, In shares edges with 6 In and 6 Sb, and corners with 6 Sb. Through its 6 Se, Sb shares edges with 6 In and 6 Sb, and corners with 6 In.", "No moments survive from a start with parallel spins.", "It has no gap, as the valence and conduction bands overlap, by at least 0.30 eV.", "With spin–orbit coupling it has no gap, as the valence and conduction bands overlap by at least 0.20 eV. Without it there is none, as they overlap by at least 0.30 eV. The two overlaps come from different k-points, so a change in them needn't all be the coupling's."]}, "run_times": {"relaxation_and_ground_state": ["The learned potential PET-MAD, first guess at the structure, which DFT may not use (4 atoms): 10 s on 4 vCPUs (Intel Xeon).", "r²SCAN+rVV10 single point, 4 runs (4 atoms): from 3 s (108 k-points, light settings) to 7 s (108 k-points, spin-polarised) on 4 vCPUs, summing to 18 s.", "r²SCAN+rVV10 relaxation, 2 runs (4 atoms): 18 s (196 k-points, 7 steps) and 26 s (2,048 k-points, 6 steps) on 4 vCPUs (Intel Xeon).", "r²SCAN+rVV10 single point with band energies, 4 runs (4 atoms, 500 k-points): from 5 s (bands at 37 k-points) to 62 s (bands at 666 k-points) on 4 vCPUs, summing to 82 s.", "r²SCAN+rVV10 single point with density of states (4 atoms, 1,372 k-points): 34 s on 4 vCPUs (AMD EPYC 7R43).", "r²SCAN+rVV10+SOC single point with density of states (4 atoms, 1,372 k-points): 23 s on 4 vCPUs (AMD EPYC 9R45).", "r²SCAN+rVV10+SOC single point with band energies (4 atoms, 1,372 k-points, bands at 12 k-points): 60 s on 4 vCPUs (Intel Xeon Platinum 8259CL).", "Together these used 18 vCPU-minutes."]}}